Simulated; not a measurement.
{"formula": "Mg4Ta2O9", "space_group": "P-3c1", "property": "the optical frequencies, with the atoms that move in each", "method": {"name": "lattice dynamics at Γ, starting from the crystal as relaxed in RPBE", "program": "our DFT code", "run_in": "RPBE", "as_run": ["Our DFT code calculated the vibrations at Γ by perturbation theory in RPBE, for the relaxed crystal."], "in_general": "The harmonic frequencies at the zone centre of the primitive cell are calculated in the ground state's own method and magnetic order, for a metal or an insulator. They leave out the longitudinal shift, anharmonicity and the rest of the zone, so they can't show that a crystal is stable. Against 15 or more crystals' measurements, r²SCAN's and HSE06's highest frequency was typically 2 or 3% off, more if soft. Our DFT code gives the force constants, or VASP the forces on displaced atoms, from which our own scripts take them. The scripts impose the crystal's symmetry and the acoustic sum rule, and find the modes."}, "notes": ["Our DFT code calculated the vibrations at Γ by perturbation theory in RPBE, for the relaxed crystal."], "structure": {"cell": {"a": 5.255, "c": 14.316}, "sites": [["Mg", "4d", "1/3", "2/3", 0.0169], ["Mg", "4d", "1/3", "2/3", 0.3083], ["Ta", "4c", 0, 0, 0.1432], ["O", "6f", 0.2871, 0, 0.25], ["O", "12g", 0.0285, 0.3432, 0.9149]], "relaxed_in": "RPBE", "starting_structure": "a measured one from the Crystallography Open Database"}, "values": {"lowest_optical_vibration_at_Γ_in_cm⁻¹": 69, "highest_vibration_at_Γ_without_the_longitudinal_shift_in_cm⁻¹": 773}, "notes_on_the_results": {"notes": ["Optical vibrations at Γ in cm⁻¹, each with the element that has the largest share of its kinetic energy: 69 (×2, 71% Ta), 73 (×2, 65% Ta), 107 (×2, 88% Ta), 113 (85% Ta), 175 (74% Ta), 177 (50% Ta), 180 (67% Mg), 192 (×2, 51% O), 195 (91% Mg), 205 (69% Mg), 212 (×2, 50% Mg), 229 (60% Mg), 235 (×2, 86% O), 243 (×2, 86% O), 248 (93% Mg), 269 (77% O), 270 (×2, 54% Mg), 277 (×2, 52% O), 284 (×2, 62% Mg), 291 (77% Mg), 295 (×2, 52% O), 296 (70% Mg), 299 (×2, 47% Mg), 305 (×2, 52% Mg), 324 (65% Mg), 327 (×2, 68% Mg), 329 (×2, 79% Mg), 329 (96% O), 342 (×2, 59% Mg), 349 (84% O), 351 (×2, 88% O), 364 (88% O), 368 (×2, 54% O), 370 (99% O), 382 (×2, 76% O), 383 (88% O), 385 (×2, 70% O), 396 (×2, 81% O), 403 (98% O), 421 (97% O), 438 (97% O), 445 (×2, 97% O), 447 (×2, 96% O), 477 (64% O), 541 (×2, 97% O), 542 (×2, 97% O), 578 (78% O), 579 (×2, 93% O), 582 (×2, 93% O), 596 (97% O), 600 (94% O), 628 (×2, 94% O), 630 (×2, 94% O), 653 (86% O), 719 (99% O), 766 (94% O), 769 (96% O), 773 (97% O). In a polar crystal these are the transverse frequencies.", "Each element's frequency in cm⁻¹, if one of its atoms moved in every primitive cell, all in step, with the other atoms held, as a root mean square over sites and directions: Mg 301, Ta 218 and O 461. The root mean square of all the frequencies at Γ, with the three acoustic ones as zero, is 398 cm⁻¹."]}, "run_times": {"this_calculation": ["Our DFT code, RPBE DFPT Γ-point phonons with their ground state (30 atoms, 36 k-points): 8.5 min on 16 vCPUs (Intel Xeon)."]}}